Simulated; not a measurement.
{"formula": "Tl2Y2TiS6", "space_group": "C2/m", "property": "electric field gradients and quadrupole couplings", "method": {"name": "r²SCAN+rVV10", "program": "dft", "known_error": "In our tests on 74 crystals, 83 quadrupole couplings of various elements lay typically 10% from the measured ones, and within 25% four times in five, though small ones can be far off."}, "notes": ["The gradients are for atoms at rest. Vzz is the tensor's principal value of largest size. A coupling is the size of eQVzz/h, for the isotope's tabulated quadrupole moment Q (Stone, IAEA, INDC(NDS)-0833, 2021). A site's number counts its element's sites in the structure's order.", "Spin–orbit coupling is left out, which can move the gradients at and beside Tl. In our tests it moved some heavy elements' by next to nothing, and Bi's in Bi₂Se₃ by over half.", "We haven't compared a gradient at Tl with measurement, so the known error doesn't cover it.", "The remaining notes are on the crystal's structure and ground state.", "Without spin–orbit coupling, a narrow gap in r²SCAN+rVV10 of a compound of Sb, Te, Hg or Tl can be too wide as well as too narrow."], "structure": {"cell": {"a": 6.646, "b": 11.444, "c": 7.747, "beta": 107.27}, "sites": [["Tl", "4g", 0, 0.1718, 0], ["Y", "4h", 0, 0.333, 0.5], ["Ti", "2c", 0, 0, 0.5], ["S", "4i", 0.2358, 0, 0.3049], ["S", "8j", 0.2206, 0.152, 0.6935]], "relaxed_in": "r²SCAN+rVV10", "starting_structure": "a calculated one from the Alexandria database"}, "values": {"sites": {"Tl": {"Vzz_1e21_V_per_m2": -9.14, "asymmetry": 0.07}, "Y": {"Vzz_1e21_V_per_m2": 1.93, "asymmetry": 0.05}, "Ti": {"Vzz_1e21_V_per_m2": -0.71, "asymmetry": 0.49, "Vzz_axis": "along c", "isotope": "49Ti", "quadrupole_coupling_size_MHz": 4.22, "highest_NQR_line_MHz": 0.882}, "S1": {"Vzz_1e21_V_per_m2": 1.48, "asymmetry": 0.62, "isotope": "33S", "quadrupole_coupling_size_MHz": 2.48, "highest_NQR_line_MHz": 1.31}, "S2": {"Vzz_1e21_V_per_m2": 3.2, "asymmetry": 0.76, "isotope": "33S", "quadrupole_coupling_size_MHz": 5.36, "highest_NQR_line_MHz": 2.93}}}, "ground_state": {"method": "r²SCAN+rVV10", "program": "dft", "energy_above_hull_meV_per_atom": 47, "magnetic_order": "none"}, "run_times": {"this_property": ["r²SCAN+rVV10 single point with electric field gradients (11 atoms, 180 k-points): 11 s on 16 vCPUs (Intel Xeon)."]}}